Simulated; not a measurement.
{"formula": "HfAg", "space_group": "P4/nmm", "property": "relaxed structure and ground state", "method": {"name": "B3LYP", "program": "dft", "in_general": "The crystal is relaxed with density functional theory in a plane-wave PAW code, using B3LYP, a hybrid functional that was fitted to molecules, with a fifth of exact exchange, with spin. DFT starts from a learned potential's guess (PET-MAD or PET-OMat) where that lies near the starting structure, and from the starting structure too where the guess goes far. A few collinear magnetic orders are tried wherever a moment survives, and the relaxation keeps the starting symmetry unless such an order lowers it. All this is at 0 K, for perfectly ordered crystals, without zero-point energy, spin–orbit coupling, a Hubbard U or long-range dispersion forces. Here r²SCAN relaxes each crystal first and searches its magnetic orders. B3LYP then relaxes it again on a coarser k-mesh, and its energy is corrected to the usual mesh by the change that r²SCAN shows between the two. In HSE06, where we tested it, that leaves an error of about 2 meV per atom in an insulator, and up to 20 in a metal. Where both functionals give a crystal no moments and a gap of over 0.15 eV, and r²SCAN shows that the coarser mesh displaces its structure, that is corrected in the same way."}, "notes": ["B3LYP began from r²SCAN's result, and ran on a coarser k-mesh. Its energy is corrected to the usual mesh by the change that r²SCAN shows between the two, which in a metal leaves it uncertain by 5 to 20 meV per atom."], "structure": {"origin_choice": 2, "cell": {"a": 3.462, "c": 6.772}, "sites": [["Hf", "2c", 0.25, 0.25, 0.1371], ["Ag", "2c", 0.25, 0.25, 0.6168]], "relaxed_in": "B3LYP", "starting_structure": "a calculated one from the Materials Project", "before_relaxation": {"space_group": "P4/nmm", "origin_choice": 2, "cell": {"a": 3.422, "c": 6.572}, "sites": [["Hf", "2c", 0.25, 0.25, 0.1415], ["Ag", "2c", 0.25, 0.25, 0.6159]]}}, "values": {"volume_Å3_per_atom": 20.29, "density_g_per_cm3": 11.72, "formation_energy_eV_per_atom": -0.097, "band_gap_eV": 0.0, "magnetic_order": "none"}, "notes_on_the_results": {"notes": ["Relaxed HfAg: space group P4/nmm, 4 atoms in the primitive cell, 20.29 Å³ per atom, 11.72 g/cm³", "Neighbours: Hf has 6 Ag (4 at 2.96, 1 at 3.25 and 1 at 3.52 Å) and 8 Hf (4 at 3.07 and 4 at 3.46 Å). Ag has 4 Ag at 2.91 Å and 6 Hf (4 at 2.96, 1 at 3.25 and 1 at 3.52 Å) [4 more Ag at 3.46 Å].", "Formation energy: −0.097 eV per atom, from hcp Hf (space group P6_3/mmc) and fcc Ag (space group Fm-3m).", "Magnetism: no moments. No lower state with moments came from a search in r²SCAN.", "r²SCAN had relaxed the crystal to 19.31 Å³ per atom.", "Band gap (B3LYP): none, so it is a metal."]}, "run_times": {"this_calculation": ["r²SCAN single point, 6 runs (4 atoms): from 6 s (400 k-points, light settings) to 12 s (2,560 k-points) on 4 vCPUs (AMD EPYC), summing to 51 s.", "r²SCAN relaxation (4 atoms, 486 k-points, 5 steps): 13 s on 4 vCPUs (AMD EPYC).", "r²SCAN relaxation (4 atoms, 2,700 k-points, 5 steps): 14 s on 16 vCPUs (AMD EPYC).", "B3LYP relaxation (4 atoms, 405 k-points, 7 steps): 7.5 min on 16 vCPUs (Intel Xeon).", "Together these used 2.1 vCPU-hours."]}}